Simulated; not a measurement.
{"formula": "Sr2MgMoO6", "space_group": "I4/m", "property": "point defect", "of": {"defect": "Nb on Mo's site"}, "method": {"name": "r²SCAN supercell at one k-point, searched from several starting structures in PBEsol, relaxed in VASP, given its energies by single points in our DFT code, corrected for its size, and set against HSE06's band edges", "program": "VASP 6.6.1 for the supercells' structures, with our DFT code for their energies, our DFT code for the band edges and the permittivity, and pydefect 0.10.1 for the correction", "known_error": "Twenty-four acceptors' levels were 0.26 eV from measured ones on average, and mostly too deep, and localised holes were up to 0.8 eV too deep; formation energies were 0.5 eV off for Schottky and Frenkel pairs, nearly all in halides, and a like calculation of neutral oxygen vacancies was 0.8 eV off. All those tests but the oxygen vacancies' had VASP's energies for the supercells, and not our DFT code's. The cells weren't relaxed again in our DFT code, which would usually change the energies only slightly. A capture's relaxation and emission peak are more sensitive to that."}, "notes": ["Charges from +1 to −1 were calculated, in a supercell of 60 atoms whose images lie 9.6 Å apart. There, at one mean-value k-point, away from Γ, VASP relaxed nine defect structures with PBEsol, and then, with r²SCAN, the best at each charge that the defect held. A relaxation stops, often at its first step in the second functional, once it is predicted to gain under 4 meV more in the first or 8 meV in the second, and that gain is counted. One that runs out of steps may have up to 50 meV left. The size correction (after Kumagai and Oba) uses a static permittivity of 21 to 25 by axis.", "Where Nb has a partly filled d or f shell, its levels are less sure, since r²SCAN misplaces such a shell.", "The remaining notes are on the crystal's structure and ground state.", "A measured crystal that otherwise matches it is reported with a distortion to a lower symmetry, which the calculated one lacks.", "The gap in r²SCAN is typically 20 to 30% too narrow, by our tests."], "caution": "Some of these results are doubtful; see the notes after them.", "values": {"host_band_gap_eV": 3.54, "stable_charges": null, "transition_levels": [{"charges": "+1/0", "above_valence_band_eV": null, "below_conduction_band_eV": null}, {"charges": "0/-1", "above_valence_band_eV": null, "below_conduction_band_eV": null}], "formation_energy_with_fermi_level_at_valence_band_top_eV": {"+1": null, "0": 1.29, "-1": 2.23}, "formation_energy_with_fermi_level_in_mid_gap_eV": 0.46, "growth_for_these_energies": {"favours_the_defect": "most", "chemical_potentials_from_elements_at_0_K_eV": {"Nb": -9.49, "Mo": -7.83}, "in_equilibrium_with": ["O₂ gas at 1000 K and 1 bar", "solid MgO from the Materials Project", "solid SrO from the Materials Project", "solid Sr₃MgNb₂O₉ from our own calculations"]}, "unpaired_electrons": {"+1": null, "0": 1, "-1": 0}, "capture_of_a_carrier": {"charge_before": 0, "captures": "electron", "zero_phonon_line_eV": 2.61, "relaxation_energy_eV": 1.05, "mean_phonon_energy_meV": 50, "huang_rhys_factor": 21.0, "classical_barrier_to_nonradiative_capture_eV": 0.57, "emission_peak_if_radiative_eV": 1.55, "emission_width_at_300_K_eV": 0.63}}, "structure": {"cell": {"a": 5.559, "c": 7.959}, "sites": [["Sr", "4d", 0, 0.5, 0.25], ["Mg", "2a", 0, 0, 0], ["Mo", "2b", 0, 0, 0.5], ["O", "4e", 0, 0, 0.259], ["O", "8h", 0.2239, 0.2946, 0]], "relaxed_in": "r²SCAN", "starting_structure": "a measured one from the Crystallography Open Database"}, "ground_state": {"method": "r²SCAN", "program": "our DFT code", "energy_above_hull_meV_per_atom": 0, "magnetic_order": "none"}, "notes_on_the_results": {"notes": ["Aligned by the mean electrostatic potential, HSE06's valence-band top lies 0.73 eV below r²SCAN's, and its conduction-band bottom 0.24 eV above r²SCAN's, whose gap is 2.57 eV with the supercell's settings. Unless it is said below, a deep level stays put while those edges move, so its depth changes by that edge's shift.", "The formation energies and levels are from single points in our DFT code with r²SCAN, at the same k-point, on the structures that VASP relaxed: the perfect cell's and the defect's at charges of +1, 0 and −1, and also as the trapped hole distorts it. The elements' energies are our DFT code's too, as the chemical potentials are. The structures, the spins, the orbitals that decide which states count and the relaxation that follows a capture are VASP's. So are r²SCAN's own gap and band edges above, and the energy by which the perfect crystal traps a carrier, which therefore compares only roughly with the energies here.", "The level (+1/0) isn't settled, since if the localised hole comes out too deep, it comes out too near the valence band. At the level (0/−1) the hole is localised on a single O (one with 1 Mg, 1 Nb and 4 Sr neighbours). Its energy is taken from the orbital that it empties, in the distorted cell with that orbital filled, since r²SCAN would spread it out, and moves with the valence-band top from r²SCAN to HSE06.", "At a charge of −1, it has 6 O at 1.99 Å, where Mo had 6 O at 1.91 Å. At a charge of +1, it has 6 O at 1.88 to 2.12 Å, where Mo had 6 O at 1.91 Å, and 2 O atoms have moved 0.7 Å off their sites, and two O have formed a bond of 1.53 Å. At a charge of 0 the defect has the localised hole. 62% of its orbital is on one O, with 20% on another O nearby. The first O's bond to Nb, of 1.99 Å, lengthens by 0.13 Å, its bond to Mg, of 2.00 Å, lengthens by 0.01 Å, and its 4 bonds to Sr, of 2.56 to 3.01 Å, change by between −0.07 and +0.13 Å.", "At a charge of 0 the defect can capture an electron from the conduction-band bottom, which frees 2.61 eV. The atoms then move, by 2.8 amu^½ Å in mass-weighted distance, and give 1.05 eV to phonons, so the emission peaks at 1.55 eV. Of that relaxation, 0.36 eV is the correction for the cell's size, mostly for the ions' polarisation beyond it. The motion and its forces are only those within the cell. By the forces that set off that motion, the phonons' mean energy is 50 meV, and so the Huang–Rhys factor is 21. That makes the band 0.54 eV wide at half its height in the cold, and 0.63 eV at 300 K. The two states' parabolas cross 0.57 eV up, which is the classical barrier to capture without light. Any error in HSE06's gap passes into these energies. Stiff modes rule the phonons' mean energy, so the Huang–Rhys factor is a lower bound. This isn't the light of a transition within Nb's own d or f shells, which wasn't calculated. The electron is taken from its band's edge, though by this method it first traps itself in this crystal, by 0.34 eV, which would lower the zero-phonon line by as much. In our tests in GaN, this method's emission peaks were 0.15 to 0.9 eV too low.", "By this method a hole also traps itself in the perfect crystal, by 0.55 eV, so no more than the rest of its depth binds it to the defect.", "O₂ is taken as no richer than at 1000 K and 1 bar, and all else is at 0 K. With the Fermi level less than 1.31 eV below the conduction-band bottom its energy is below zero, so it would form until it had pushed the Fermi level back.", "The charge 0 is stable by only 0.24 eV, which is within this method's error, so it may not be stable at all. This Nb has no valence electron left to give once the defect's charge is −1, so at +1 the further holes are on the host's atoms. Only the nearest neighbours are listed, so longer bonds may be left out. In such a compound of Mo, HSE06's gap may be too wide as well as too narrow, and the levels' depths err with it. The edges' error also passes into the formation energies of charged states, and of those with a shallow or localised carrier.", "With two or more holes, this defect may have a lower structure than the search found, since two O atoms can then bond, and not every pair was tried. So the values that this is likeliest to change aren't given, and the others are for the structures that were found.", "The remaining notes are on the crystal's structure and ground state.", "The crystal's relaxation began in space group P-1 with 10 atoms in the primitive cell, and ended within 0.03 Å of the higher symmetry of space group I4/m."]}, "run_times": {"this_property": ["Our DFT code, r²SCAN single point (10 atoms, 4×4×4 k-mesh): 7 s on 4 vCPUs (AMD EPYC).", "Our DFT code, r²SCAN single point (10 atoms, 7×7×7 k-mesh): 10 s on 16 vCPUs (AMD EPYC).", "Our DFT code, HSE06 single point with band energies (10 atoms, 4×4×4 k-mesh, bands at 1 k-point): 35 s on 16 vCPUs (AMD EPYC).", "Our DFT code, r²SCAN single point with band energies (10 atoms, 210 k-points, bands at 4 k-points): 16 s on 4 vCPUs (AMD EPYC).", "Our DFT code, r²SCAN DFPT Γ-point phonons, permittivity and Born charges with their ground state (10 atoms, 5×5×5 k-mesh, further k-points of its own for the field's response): 34 s on 16 vCPUs (AMD EPYC).", "pydefect, finite-size charge corrections, 15 runs: 2 to 4 s each on 4 vCPUs, summing to 42 s.", "Our DFT code, r²SCAN single point, 5 runs (60 atoms, 1 k-point): from 13 s to 41 s (spin-polarised) on 4 vCPUs (Intel Xeon), summing to 1.8 min.", "Our DFT code, r²SCAN single point with band energies (10 atoms, 210 k-points, bands at 16 k-points): 19 s on 4 vCPUs (Intel Xeon).", "Its runs, timed or not, include those on the perfect crystal, and any on an element, but not those behind its hull of competing phases."]}}